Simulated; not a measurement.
{"material": "amorphous Ta₀.₇Sm₀.₃O₂.₂ on 4H-SiC", "family": "amorphous insulators on GaN and silicon carbide", "design": {"channel": "4H-SiC", "host": "Ta", "guest": "Sm", "share": 0.3, "nitrogen": 0}, "what": "one periodic stack of amorphous Ta₀.₇Sm₀.₃O₂.₂ and 4H-SiC(0001), with two interfaces", "formula": "Sm9Ta21C120H24O78Si120", "method": "Quenched from the melt with the learned potential PET-MAD, and partly relaxed in r²SCAN (our DFT code) with the channel's inner planes held. The barriers use this stack's line-up, HSE06 edges for the channel, and dielectric-dependent PBE0 edges for the vibrating glass. The channel is two mirrored halves, whose backs are capped with hydrogen and face each other across a gap.", "check_against_measurements": {"summary": "Barriers for holes were compared with 18 photoemission values from three groups, mostly of simple oxides on GaN. A change of insulator within one group's values was 0.63 eV off, against 1.03 eV for predicting no change, but among the metal oxides alone it was hardly better than predicting no change. Barriers for electrons failed the same check (1.6 eV off, no better than no change), and oxynitrides, the interface's own dipole and the other properties are unchecked.", "properties": {"barrier for holes": {"bar": "missed, with an error in a change of 0.63 eV, where 0.5 was allowed and predicting no change gives 1.03", "least_change_taken_as_resolved": "0.65 eV"}}, "failed": {"barrier for electrons": "an error in a change of 1.63 eV, against a bar of 0.50 and 1.60 for predicting no change"}}, "known_limit": "Against 12 measured cases on GaN and SiC, ten of this method's conduction edges were within about 0.8 eV, as often high as low. MgO's was about 3 eV too low, and that of an oxide of Al and Ti 1.5 eV too high. So a change in the barrier for electrons between insulators was no better than predicting none. Where our DFT code holds a lanthanide's 4f shell in the core, it uses pslibrary's PAW files with an added f projector. That projector was set by agreement with VASP, so a repeat in VASP isn't wholly independent.", "caveats": ["The learned potential treated Sm as Y. DFT has Sm with its 4f shell in the core, so the edges leave out any 4f levels.", "By our own rule, a cell is partly crystallised if its cations' strongest Bragg peak is over half a perfect crystal's. Glassy ones have 0.15 to 0.4 of it, and some lie between.", "The hybrid's gaps of these glasses can miss those of real films by about 2 eV either way. Silica's is 9.9 eV against a measured 8.9 (Afanas'ev and Stesmans, 2000), and MgO's barriers on GaN are 2.3 eV for holes and 0.1 for electrons, against a measured 1.2 and 2.8 (Supardan and colleagues, 2019)."], "quench_ps": 13.8, "partly_crystallised": false, "strongest_bragg_peak_of_the_cations": 0.26, "barriers_ev": {"electrons": -0.647, "holes": 3.226}, "r2scan_gap_at_one_k_point_ev": 1.716, "largest_force_left_ev_angstrom": 0.256, "structure_from_learned_potential": {"lattice_angstrom": [[9.228, 5.328, 0.0], [-9.228, 5.328, 0.0], [0.0, 0.0, 47.014]], "sites_fractional": [["Si", 0.0024, 0.5042, 0.5851], ["Si", 0.1633, 0.8355, 0.5826], ["Si", 0.9968, 0.0001, 0.5821], ["Si", 0.1727, 0.3348, 0.5828], ["Si", 0.3327, 0.6698, 0.5808], ["Si", 0.3331, 0.1653, 0.5834], ["Si", 0.4991, 0.5059, 0.5839], ["Si", 0.6669, 0.835, 0.5817], ["Si", 0.5004, 0.9996, 0.5822], ["Si", 0.6644, 0.3322, 0.5845], ["Si", 0.8313, 0.6655, 0.5843], ["Si", 0.8309, 0.1638, 0.5835], ["C", 0.1648, 0.6682, 0.5695], ["C", 0.3339, 0.0004, 0.5694], ["C", 0.1682, 0.1665, 0.5693], ["C", 0.3349, 0.5032, 0.5689], ["C", 0.5003, 0.8348, 0.5685], ["C", 0.4992, 0.3365, 0.571], ["C", 0.666, 0.6675, 0.5698], ["C", 0.8315, 0.0013, 0.5686], ["C", 0.6668, 0.1681, 0.5698], ["C", 0.8331, 0.4983, 0.5709], ["C", 0.9963, 0.8322, 0.5693], ["C", 0.0004, 0.3338, 0.5715], ["Si", 0.1656, 0.6666, 0.5294], ["Si", 0.3333, 0.0001, 0.5294], ["Si", 0.1672, 0.1666, 0.5295], ["Si", 0.3339, 0.5003, 0.5291], ["Si", 0.5001, 0.8338, 0.5289], ["Si", 0.4999, 0.3342, 0.5301], ["Si", 0.6666, 0.6666, 0.5296], ["Si", 0.833, 0.0004, 0.5291], ["Si", 0.667, 0.1673, 0.5296], ["Si", 0.8334, 0.4995, 0.5303], ["Si", 0.9989, 0.8327, 0.5295], ["Si", 0.9996, 0.3334, 0.5303], ["C", 0.1667, 0.5, 0.5161], ["C", 0.3333, 0.8333, 0.5161], ["C", 0.1667, 1.0, 0.5161], ["C", 0.3333, 0.3333, 0.5161], ["C", 0.5, 0.6667, 0.5161], ["C", 0.5, 0.1667, 0.5161], ["C", 0.6667, 0.5, 0.5161], ["C", 0.8333, 0.8333, 0.5161], ["C", 0.6667, 1.0, 0.5161], ["C", 0.8333, 0.3333, 0.5161], ["C", 0.0, 0.6667, 0.5161], ["C", 0.0, 0.1667, 0.5161], ["Si", 0.1667, 0.5, 0.4758], ["Si", 0.3333, 0.8333, 0.4758], ["Si", 0.1667, 1.0, 0.4758], ["Si", 0.3333, 0.3333, 0.4758], ["Si", 0.5, 0.6667, 0.4758], ["Si", 0.5, 0.1667, 0.4758], ["Si", 0.6667, 0.5, 0.4758], ["Si", 0.8333, 0.8333, 0.4758], ["Si", 0.6667, 1.0, 0.4758], ["Si", 0.8333, 0.3333, 0.4758], ["Si", 0.0, 0.6667, 0.4758], ["Si", 0.0, 0.1667, 0.4758], ["C", 0.1667, 0.6667, 0.4624], ["C", 0.3333, 0.0, 0.4624], ["C", 0.1667, 0.1667, 0.4624], ["C", 0.3333, 0.5, 0.4624], ["C", 0.5, 0.8333, 0.4624], ["C", 0.5, 0.3333, 0.4624], ["C", 0.6667, 0.6667, 0.4624], ["C", 0.8333, 0.0, 0.4624], ["C", 0.6667, 0.1667, 0.4624], ["C", 0.8333, 0.5, 0.4624], ["C", 0.0, 0.8333, 0.4624], ["C", 0.0, 0.3333, 0.4624], ["Si", 0.1667, 0.6667, 0.4222], ["Si", 0.3333, 0.0, 0.4222], ["Si", 0.1667, 0.1667, 0.4222], ["Si", 0.3333, 0.5, 0.4222], ["Si", 0.5, 0.8333, 0.4222], ["Si", 0.5, 0.3333, 0.4222], ["Si", 0.6667, 0.6667, 0.4222], ["Si", 0.8333, 0.0, 0.4222], ["Si", 0.6667, 0.1667, 0.4222], ["Si", 0.8333, 0.5, 0.4222], ["Si", 0.0, 0.8333, 0.4222], ["Si", 0.0, 0.3333, 0.4222], ["C", 1.0, 0.5, 0.409], ["C", 0.1667, 0.8333, 0.409], ["C", 0.0, 0.0, 0.409], ["C", 0.1667, 0.3333, 0.409], ["C", 0.3333, 0.6667, 0.409], ["C", 0.3333, 0.1667, 0.409], ["C", 0.5, 0.5, 0.409], ["C", 0.6667, 0.8333, 0.409], ["C", 0.5, 1.0, 0.409], ["C", 0.6667, 0.3333, 0.409], ["C", 0.8333, 0.6667, 0.409], ["C", 0.8333, 0.1667, 0.409], ["Si", 1.0, 0.5, 0.3687], ["Si", 0.1667, 0.8333, 0.3687], ["Si", 0.0, 0.0, 0.3687], ["Si", 0.1667, 0.3333, 0.3687], ["Si", 0.3333, 0.6667, 0.3687], ["Si", 0.3333, 0.1667, 0.3687], ["Si", 0.5, 0.5, 0.3687], ["Si", 0.6667, 0.8333, 0.3687], ["Si", 0.5, 1.0, 0.3687], ["Si", 0.6667, 0.3333, 0.3687], ["Si", 0.8333, 0.6667, 0.3687], ["Si", 0.8333, 0.1667, 0.3687], ["C", 0.1667, 0.6667, 0.3553], ["C", 0.3333, 0.0, 0.3553], ["C", 0.1667, 0.1667, 0.3553], ["C", 0.3333, 0.5, 0.3553], ["C", 0.5, 0.8333, 0.3553], ["C", 0.5, 0.3333, 0.3553], ["C", 0.6667, 0.6667, 0.3553], ["C", 0.8333, 0.0, 0.3553], ["C", 0.6667, 0.1667, 0.3553], ["C", 0.8333, 0.5, 0.3553], ["C", 0.0, 0.8333, 0.3553], ["C", 0.0, 0.3333, 0.3553], ["H", 0.1667, 0.6667, 0.3325], ["H", 0.3333, 0.0, 0.3325], ["H", 0.1667, 0.1667, 0.3325], ["H", 0.3333, 0.5, 0.3325], ["H", 0.5, 0.8333, 0.3325], ["H", 0.5, 0.3333, 0.3325], ["H", 0.6667, 0.6667, 0.3325], ["H", 0.8333, 0.0, 0.3325], ["H", 0.6667, 0.1667, 0.3325], ["H", 0.8333, 0.5, 0.3325], ["H", 0.0, 0.8333, 0.3325], ["H", 0.0, 0.3333, 0.3325], ["Si", 0.002, 0.506, 0.9981], ["Si", 0.1667, 0.8354, 0.0002], ["Si", 0.9999, 0.999, 0.0007], ["Si", 0.1595, 0.3287, 0.9994], ["Si", 0.3374, 0.673, 0.9995], ["Si", 0.3337, 0.1699, 0.999], ["Si", 0.4971, 0.4981, 0.9986], ["Si", 0.6653, 0.8299, 1.0], ["Si", 0.4988, 0.0025, 0.9996], ["Si", 0.6634, 0.3348, 0.9993], ["Si", 0.8339, 0.6675, 0.0], ["Si", 0.83, 0.1673, 0.0004], ["C", 0.1681, 0.6687, 0.0131], ["C", 0.3324, 0.0026, 0.013], ["C", 0.1655, 0.1666, 0.0132], ["C", 0.3299, 0.4991, 0.0119], ["C", 0.502, 0.8365, 0.0137], ["C", 0.4987, 0.3348, 0.0135], ["C", 0.6643, 0.6638, 0.0132], ["C", 0.8325, 0.0002, 0.0131], ["C", 0.6657, 0.1693, 0.013], ["C", 0.8334, 0.4999, 0.0125], ["C", 0.9997, 0.8342, 0.0138], ["C", 0.9972, 0.3356, 0.0126], ["Si", 0.1669, 0.6668, 0.0532], ["Si", 0.3332, 0.0006, 0.0532], ["Si", 0.1668, 0.1668, 0.0534], ["Si", 0.3329, 0.4997, 0.0528], ["Si", 0.5002, 0.8338, 0.0534], ["Si", 0.4999, 0.3339, 0.0533], ["Si", 0.6658, 0.6656, 0.0532], ["Si", 0.833, 0.9999, 0.0534], ["Si", 0.6665, 0.1673, 0.0533], ["Si", 0.8334, 0.4997, 0.053], ["Si", 0.0001, 0.8336, 0.0537], ["Si", 0.9995, 0.3343, 0.0531], ["C", 0.1667, 0.5, 0.0668], ["C", 0.3333, 0.8333, 0.0668], ["C", 0.1667, 1.0, 0.0668], ["C", 0.3333, 0.3333, 0.0668], ["C", 0.5, 0.6667, 0.0668], ["C", 0.5, 0.1667, 0.0668], ["C", 0.6667, 0.5, 0.0668], ["C", 0.8333, 0.8333, 0.0668], ["C", 0.6667, 1.0, 0.0668], ["C", 0.8333, 0.3333, 0.0668], ["C", 0.0, 0.6667, 0.0668], ["C", 0.0, 0.1667, 0.0668], ["Si", 0.1667, 0.5, 0.1071], ["Si", 0.3333, 0.8333, 0.1071], ["Si", 0.1667, 1.0, 0.1071], ["Si", 0.3333, 0.3333, 0.1071], ["Si", 0.5, 0.6667, 0.1071], ["Si", 0.5, 0.1667, 0.1071], ["Si", 0.6667, 0.5, 0.1071], ["Si", 0.8333, 0.8333, 0.1071], ["Si", 0.6667, 1.0, 0.1071], ["Si", 0.8333, 0.3333, 0.1071], ["Si", 0.0, 0.6667, 0.1071], ["Si", 0.0, 0.1667, 0.1071], ["C", 0.1667, 0.6667, 0.1205], ["C", 0.3333, 0.0, 0.1205], ["C", 0.1667, 0.1667, 0.1205], ["C", 0.3333, 0.5, 0.1205], ["C", 0.5, 0.8333, 0.1205], ["C", 0.5, 0.3333, 0.1205], ["C", 0.6667, 0.6667, 0.1205], ["C", 0.8333, 0.0, 0.1205], ["C", 0.6667, 0.1667, 0.1205], ["C", 0.8333, 0.5, 0.1205], ["C", 0.0, 0.8333, 0.1205], ["C", 0.0, 0.3333, 0.1205], ["Si", 0.1667, 0.6667, 0.1607], ["Si", 0.3333, 0.0, 0.1607], ["Si", 0.1667, 0.1667, 0.1607], ["Si", 0.3333, 0.5, 0.1607], ["Si", 0.5, 0.8333, 0.1607], ["Si", 0.5, 0.3333, 0.1607], ["Si", 0.6667, 0.6667, 0.1607], ["Si", 0.8333, 0.0, 0.1607], ["Si", 0.6667, 0.1667, 0.1607], ["Si", 0.8333, 0.5, 0.1607], ["Si", 0.0, 0.8333, 0.1607], ["Si", 0.0, 0.3333, 0.1607], ["C", 1.0, 0.5, 0.1739], ["C", 0.1667, 0.8333, 0.1739], ["C", 0.0, 0.0, 0.1739], ["C", 0.1667, 0.3333, 0.1739], ["C", 0.3333, 0.6667, 0.1739], ["C", 0.3333, 0.1667, 0.1739], ["C", 0.5, 0.5, 0.1739], ["C", 0.6667, 0.8333, 0.1739], ["C", 0.5, 1.0, 0.1739], ["C", 0.6667, 0.3333, 0.1739], ["C", 0.8333, 0.6667, 0.1739], ["C", 0.8333, 0.1667, 0.1739], ["Si", 1.0, 0.5, 0.2142], ["Si", 0.1667, 0.8333, 0.2142], ["Si", 0.0, 0.0, 0.2142], ["Si", 0.1667, 0.3333, 0.2142], ["Si", 0.3333, 0.6667, 0.2142], ["Si", 0.3333, 0.1667, 0.2142], ["Si", 0.5, 0.5, 0.2142], ["Si", 0.6667, 0.8333, 0.2142], ["Si", 0.5, 1.0, 0.2142], ["Si", 0.6667, 0.3333, 0.2142], ["Si", 0.8333, 0.6667, 0.2142], ["Si", 0.8333, 0.1667, 0.2142], ["C", 0.1667, 0.6667, 0.2276], ["C", 0.3333, 0.0, 0.2276], ["C", 0.1667, 0.1667, 0.2276], ["C", 0.3333, 0.5, 0.2276], ["C", 0.5, 0.8333, 0.2276], ["C", 0.5, 0.3333, 0.2276], ["C", 0.6667, 0.6667, 0.2276], ["C", 0.8333, 0.0, 0.2276], ["C", 0.6667, 0.1667, 0.2276], ["C", 0.8333, 0.5, 0.2276], ["C", 0.0, 0.8333, 0.2276], ["C", 0.0, 0.3333, 0.2276], ["H", 0.1667, 0.6667, 0.2504], ["H", 0.3333, 0.0, 0.2504], ["H", 0.1667, 0.1667, 0.2504], ["H", 0.3333, 0.5, 0.2504], ["H", 0.5, 0.8333, 0.2504], ["H", 0.5, 0.3333, 0.2504], ["H", 0.6667, 0.6667, 0.2504], ["H", 0.8333, 0.0, 0.2504], ["H", 0.6667, 0.1667, 0.2504], ["H", 0.8333, 0.5, 0.2504], ["H", 0.0, 0.8333, 0.2504], ["H", 0.0, 0.3333, 0.2504], ["O", 0.502, 0.8038, 0.6612], ["O", 0.0681, 0.6405, 0.6974], ["Sm", 0.0263, 0.4398, 0.845], ["Ta", 0.1303, 0.0662, 0.7464], ["O", 0.0879, 0.1761, 0.67], ["Ta", 0.9441, 0.1108, 0.9415], ["O", 0.1357, 0.3114, 0.9647], ["O", 0.0535, 0.2555, 0.8553], ["O", 0.1879, 0.8861, 0.9116], ["O", 0.4836, 0.7068, 0.8512], ["O", 0.1104, 0.2052, 0.7275], ["Ta", 0.7369, 0.2179, 0.7925], ["O", 0.5264, 0.4096, 0.7402], ["O", 0.0184, 0.5141, 0.6204], ["O", 0.8066, 0.9975, 0.6726], ["O", 0.0582, 0.2291, 0.9109], ["O", 0.6626, 0.8446, 0.6164], ["O", 0.4124, 0.5812, 0.7911], ["O", 0.5417, 0.4123, 0.8005], ["Ta", 0.1533, 0.2522, 0.8192], ["O", 0.005, 0.0489, 0.8241], ["O", 0.8148, 0.7237, 0.8373], ["O", 0.1922, 0.6385, 0.9149], ["O", 0.7236, 0.784, 0.7923], ["O", 0.8318, 0.1621, 0.9646], ["Sm", 0.0305, 0.3352, 0.6433], ["O", 0.3385, 0.6759, 0.6156], ["Ta", 0.45, 0.2822, 0.772], ["Ta", 0.9561, 0.7186, 0.7043], ["Ta", 0.3281, 0.0107, 0.8889], ["O", 0.8527, 0.3573, 0.765], ["O", 0.3443, 0.1884, 0.9647], ["O", 0.8134, 0.6466, 0.6182], ["Sm", 0.2792, 0.4977, 0.9372], ["O", 0.015, 0.5284, 0.9631], ["O", 0.9419, 0.6615, 0.749], ["O", 0.9214, 0.6696, 0.9136], ["Ta", 0.4124, 0.6142, 0.6471], ["Ta", 0.2167, 0.8026, 0.8223], ["O", 0.7536, 0.5782, 0.6971], ["O", 0.1939, 0.345, 0.6168], ["O", 0.7127, 0.7533, 0.7319], ["Ta", 0.3674, 0.6933, 0.8811], ["O", 0.7969, 0.964, 0.9207], ["Sm", 0.5726, 0.6045, 0.8242], ["Sm", 0.736, 0.6946, 0.9308], ["O", 0.3174, 0.9614, 0.8461], ["O", 0.5072, 0.2921, 0.6685], ["Ta", 0.0715, 0.6913, 0.9354], ["O", 0.1574, 0.8403, 0.6168], ["Ta", 0.9159, 0.8618, 0.8105], ["O", 0.1967, 0.6725, 0.8522], ["O", 0.4978, 0.5249, 0.6199], ["O", 0.0943, 0.3756, 0.8057], ["Ta", 0.7425, 0.9113, 0.7585], ["Ta", 0.2133, 0.2821, 0.8832], ["Ta", 0.001, 0.5534, 0.7687], ["O", 0.3127, 0.9761, 0.6628], ["Ta", 0.5739, 0.5745, 0.7164], ["O", 0.6248, 0.4778, 0.9154], ["Sm", 0.5502, 0.8899, 0.9368], ["O", 0.3539, 0.6854, 0.9649], ["O", 0.2455, 0.2199, 0.7844], ["O", 0.3178, 0.3496, 0.842], ["O", 0.4218, 0.5976, 0.7313], ["O", 0.7611, 0.0606, 0.7882], ["O", 0.6655, 0.8193, 0.9654], ["O", 0.5501, 0.178, 0.7822], ["O", 0.517, 0.5626, 0.6771], ["O", 0.3423, 0.3446, 0.9143], ["O", 0.0899, 0.8573, 0.8038], ["Sm", 0.1295, 0.0169, 0.6476], ["O", 0.6444, 0.3336, 0.9644], ["O", 0.6447, 0.3192, 0.6195], ["O", 0.4799, 0.6828, 0.9117], ["O", 0.6258, 0.1091, 0.6645], ["O", 0.3295, 0.7957, 0.7934], ["O", 0.0304, 0.5965, 0.8074], ["O", 0.5027, 0.007, 0.9656], ["O", 0.9334, 0.3007, 0.6877], ["O", 0.4652, 0.1663, 0.9108], ["O", 0.3222, 0.1073, 0.747], ["O", 0.5446, 0.8565, 0.756], ["O", 0.9566, 0.9637, 0.7695], ["Ta", 0.5017, 0.3233, 0.9378], ["Ta", 0.4775, 0.1368, 0.6473], ["O", 0.3369, 0.1512, 0.6184], ["O", 0.5144, 0.0039, 0.6171], ["O", 0.1737, 0.5886, 0.7529], ["O", 0.2269, 0.1147, 0.8768], ["Ta", 0.3759, 0.6784, 0.7647], ["Sm", 0.1648, 0.7202, 0.6526], ["Sm", 0.6672, 0.5014, 0.6491], ["O", 0.9907, 0.0057, 0.6158], ["O", 0.158, 0.8306, 0.9657], ["O", 0.49, 0.4892, 0.963], ["O", 0.9978, 0.7961, 0.6675], ["Ta", 0.9503, 0.1492, 0.698], ["O", 0.4319, 0.8958, 0.8921], ["O", 0.8455, 0.6745, 0.966], ["O", 0.0001, 0.0053, 0.965], ["Ta", 0.6712, 0.9813, 0.6453], ["O", 0.8192, 0.0518, 0.7305], ["O", 0.2431, 0.4833, 0.8823], ["O", 0.8225, 0.1507, 0.6192], ["O", 0.7998, 0.3012, 0.8272], ["O", 0.2327, 0.5381, 0.6631], ["O", 0.0554, 0.9209, 0.7188]]}, "structure_after_r2scan": {"lattice_angstrom": [[9.228, 5.328, 0.0], [-9.228, 5.328, 0.0], [0.0, 0.0, 47.014]], "sites_fractional": [["Si", 0.0006, 0.5006, 0.5852], ["Si", 0.165, 0.8342, 0.583], ["Si", 0.9965, 0.9994, 0.5815], ["Si", 0.1687, 0.3313, 0.5829], ["Si", 0.334, 0.6673, 0.5816], ["Si", 0.3322, 0.1652, 0.5831], ["Si", 0.5012, 0.5038, 0.5832], ["Si", 0.6654, 0.8333, 0.5826], ["Si", 0.4994, 0.9998, 0.5826], ["Si", 0.6648, 0.3327, 0.5836], ["Si", 0.8346, 0.6697, 0.5826], ["Si", 0.8322, 0.1644, 0.5828], ["C", 0.1658, 0.6664, 0.5704], ["C", 0.3335, 0.9999, 0.5697], ["C", 0.1673, 0.1655, 0.5692], ["C", 0.3342, 0.5005, 0.5695], ["C", 0.4998, 0.8344, 0.5691], ["C", 0.4991, 0.3349, 0.5706], ["C", 0.6664, 0.668, 0.5695], ["C", 0.8297, 0.9992, 0.5689], ["C", 0.6664, 0.1675, 0.57], ["C", 0.8332, 0.4991, 0.5708], ["C", 0.0004, 0.834, 0.5688], ["C", 0.9998, 0.3329, 0.5708], ["Si", 0.166, 0.6663, 0.5297], ["Si", 0.3331, 0.9998, 0.5294], ["Si", 0.1671, 0.1664, 0.5293], ["Si", 0.3337, 0.5, 0.5294], ["Si", 0.5001, 0.8337, 0.5291], ["Si", 0.4997, 0.3338, 0.5297], ["Si", 0.6664, 0.667, 0.5294], ["Si", 0.8322, 0.9996, 0.5291], ["Si", 0.6668, 0.167, 0.5295], ["Si", 0.8335, 0.4994, 0.53], ["Si", 0.0003, 0.8333, 0.5292], ["Si", 0.9997, 0.3333, 0.53], ["C", 0.1667, 0.5, 0.5161], ["C", 0.3333, 0.8333, 0.5161], ["C", 0.1667, 1.0, 0.5161], ["C", 0.3333, 0.3333, 0.5161], ["C", 0.5, 0.6667, 0.5161], ["C", 0.5, 0.1667, 0.5161], ["C", 0.6667, 0.5, 0.5161], ["C", 0.8333, 0.8333, 0.5161], ["C", 0.6667, 1.0, 0.5161], ["C", 0.8333, 0.3333, 0.5161], ["C", 0.0, 0.6667, 0.5161], ["C", 0.0, 0.1667, 0.5161], ["Si", 0.1667, 0.5, 0.4758], ["Si", 0.3333, 0.8333, 0.4758], ["Si", 0.1667, 1.0, 0.4758], ["Si", 0.3333, 0.3333, 0.4758], ["Si", 0.5, 0.6667, 0.4758], ["Si", 0.5, 0.1667, 0.4758], ["Si", 0.6667, 0.5, 0.4758], ["Si", 0.8333, 0.8333, 0.4758], ["Si", 0.6667, 1.0, 0.4758], ["Si", 0.8333, 0.3333, 0.4758], ["Si", 0.0, 0.6667, 0.4758], ["Si", 0.0, 0.1667, 0.4758], ["C", 0.1667, 0.6667, 0.4624], ["C", 0.3333, 0.0, 0.4624], ["C", 0.1667, 0.1667, 0.4624], ["C", 0.3333, 0.5, 0.4624], ["C", 0.5, 0.8333, 0.4624], ["C", 0.5, 0.3333, 0.4624], ["C", 0.6667, 0.6667, 0.4624], ["C", 0.8333, 0.0, 0.4624], ["C", 0.6667, 0.1667, 0.4624], ["C", 0.8333, 0.5, 0.4624], ["C", 0.0, 0.8333, 0.4624], ["C", 0.0, 0.3333, 0.4624], ["Si", 0.1667, 0.6667, 0.4222], ["Si", 0.3333, 0.0, 0.4222], ["Si", 0.1667, 0.1667, 0.4222], ["Si", 0.3333, 0.5, 0.4222], ["Si", 0.5, 0.8333, 0.4222], ["Si", 0.5, 0.3333, 0.4222], ["Si", 0.6667, 0.6667, 0.4222], ["Si", 0.8333, 0.0, 0.4222], ["Si", 0.6667, 0.1667, 0.4222], ["Si", 0.8333, 0.5, 0.4222], ["Si", 0.0, 0.8333, 0.4222], ["Si", 0.0, 0.3333, 0.4222], ["C", 1.0, 0.5, 0.409], ["C", 0.1667, 0.8333, 0.409], ["C", 0.0, 0.0, 0.409], ["C", 0.1667, 0.3333, 0.409], ["C", 0.3333, 0.6667, 0.409], ["C", 0.3333, 0.1667, 0.409], ["C", 0.5, 0.5, 0.409], ["C", 0.6667, 0.8333, 0.409], ["C", 0.5, 1.0, 0.409], ["C", 0.6667, 0.3333, 0.409], ["C", 0.8333, 0.6667, 0.409], ["C", 0.8333, 0.1667, 0.409], ["Si", 1.0, 0.5, 0.3687], ["Si", 0.1667, 0.8333, 0.3687], ["Si", 0.0, 0.0, 0.3687], ["Si", 0.1667, 0.3333, 0.3687], ["Si", 0.3333, 0.6667, 0.3687], ["Si", 0.3333, 0.1667, 0.3687], ["Si", 0.5, 0.5, 0.3687], ["Si", 0.6667, 0.8333, 0.3687], ["Si", 0.5, 1.0, 0.3687], ["Si", 0.6667, 0.3333, 0.3687], ["Si", 0.8333, 0.6667, 0.3687], ["Si", 0.8333, 0.1667, 0.3687], ["C", 0.1667, 0.6667, 0.3553], ["C", 0.3333, 0.0, 0.3553], ["C", 0.1667, 0.1667, 0.3553], ["C", 0.3333, 0.5, 0.3553], ["C", 0.5, 0.8333, 0.3553], ["C", 0.5, 0.3333, 0.3553], ["C", 0.6667, 0.6667, 0.3553], ["C", 0.8333, 0.0, 0.3553], ["C", 0.6667, 0.1667, 0.3553], ["C", 0.8333, 0.5, 0.3553], ["C", 0.0, 0.8333, 0.3553], ["C", 0.0, 0.3333, 0.3553], ["H", 0.1667, 0.6667, 0.3325], ["H", 0.3333, 0.0, 0.3325], ["H", 0.1667, 0.1667, 0.3325], ["H", 0.3333, 0.5, 0.3325], ["H", 0.5, 0.8333, 0.3325], ["H", 0.5, 0.3333, 0.3325], ["H", 0.6667, 0.6667, 0.3325], ["H", 0.8333, 0.0, 0.3325], ["H", 0.6667, 0.1667, 0.3325], ["H", 0.8333, 0.5, 0.3325], ["H", 0.0, 0.8333, 0.3325], ["H", 0.0, 0.3333, 0.3325], ["Si", 0.0035, 0.5042, 0.9986], ["Si", 0.167, 0.8336, 0.0003], ["Si", 0.0001, 0.9964, 0.0014], ["Si", 0.1586, 0.325, 0.0002], ["Si", 0.3381, 0.6725, 0.9996], ["Si", 0.3351, 0.1683, 0.9992], ["Si", 0.5, 0.4964, 0.9986], ["Si", 0.6659, 0.8282, 0.0003], ["Si", 0.499, 0.0011, 0.0002], ["Si", 0.6655, 0.3323, 0.0], ["Si", 0.8341, 0.6652, 0.0006], ["Si", 0.8304, 0.1648, 0.0007], ["C", 0.1689, 0.6677, 0.0131], ["C", 0.3323, 0.0008, 0.0131], ["C", 0.1666, 0.1643, 0.0134], ["C", 0.3309, 0.4973, 0.0112], ["C", 0.5026, 0.8351, 0.0137], ["C", 0.5003, 0.3332, 0.0135], ["C", 0.6649, 0.6623, 0.0134], ["C", 0.8331, 0.9986, 0.0133], ["C", 0.6666, 0.167, 0.0134], ["C", 0.8347, 0.498, 0.0127], ["C", 0.0004, 0.8321, 0.0139], ["C", 0.9974, 0.3337, 0.0127], ["Si", 0.167, 0.6667, 0.0533], ["Si", 0.3329, 0.0002, 0.0533], ["Si", 0.167, 0.1662, 0.0535], ["Si", 0.3329, 0.4994, 0.0527], ["Si", 0.5003, 0.8336, 0.0535], ["Si", 0.5001, 0.3336, 0.0534], ["Si", 0.6657, 0.6652, 0.0534], ["Si", 0.8329, 0.9995, 0.0536], ["Si", 0.6668, 0.1669, 0.0535], ["Si", 0.8336, 0.4993, 0.0532], ["Si", 0.0002, 0.8333, 0.0538], ["Si", 0.9993, 0.3339, 0.0533], ["C", 0.1667, 0.5, 0.0668], ["C", 0.3333, 0.8333, 0.0668], ["C", 0.1667, 1.0, 0.0668], ["C", 0.3333, 0.3333, 0.0668], ["C", 0.5, 0.6667, 0.0668], ["C", 0.5, 0.1667, 0.0668], ["C", 0.6667, 0.5, 0.0668], ["C", 0.8333, 0.8333, 0.0668], ["C", 0.6667, 1.0, 0.0668], ["C", 0.8333, 0.3333, 0.0668], ["C", 0.0, 0.6667, 0.0668], ["C", 0.0, 0.1667, 0.0668], ["Si", 0.1667, 0.5, 0.1071], ["Si", 0.3333, 0.8333, 0.1071], ["Si", 0.1667, 1.0, 0.1071], ["Si", 0.3333, 0.3333, 0.1071], ["Si", 0.5, 0.6667, 0.1071], ["Si", 0.5, 0.1667, 0.1071], ["Si", 0.6667, 0.5, 0.1071], ["Si", 0.8333, 0.8333, 0.1071], ["Si", 0.6667, 1.0, 0.1071], ["Si", 0.8333, 0.3333, 0.1071], ["Si", 0.0, 0.6667, 0.1071], ["Si", 0.0, 0.1667, 0.1071], ["C", 0.1667, 0.6667, 0.1205], ["C", 0.3333, 0.0, 0.1205], ["C", 0.1667, 0.1667, 0.1205], ["C", 0.3333, 0.5, 0.1205], ["C", 0.5, 0.8333, 0.1205], ["C", 0.5, 0.3333, 0.1205], ["C", 0.6667, 0.6667, 0.1205], ["C", 0.8333, 0.0, 0.1205], ["C", 0.6667, 0.1667, 0.1205], ["C", 0.8333, 0.5, 0.1205], ["C", 0.0, 0.8333, 0.1205], ["C", 0.0, 0.3333, 0.1205], ["Si", 0.1667, 0.6667, 0.1607], ["Si", 0.3333, 0.0, 0.1607], ["Si", 0.1667, 0.1667, 0.1607], ["Si", 0.3333, 0.5, 0.1607], ["Si", 0.5, 0.8333, 0.1607], ["Si", 0.5, 0.3333, 0.1607], ["Si", 0.6667, 0.6667, 0.1607], ["Si", 0.8333, 0.0, 0.1607], ["Si", 0.6667, 0.1667, 0.1607], ["Si", 0.8333, 0.5, 0.1607], ["Si", 0.0, 0.8333, 0.1607], ["Si", 0.0, 0.3333, 0.1607], ["C", 1.0, 0.5, 0.1739], ["C", 0.1667, 0.8333, 0.1739], ["C", 0.0, 0.0, 0.1739], ["C", 0.1667, 0.3333, 0.1739], ["C", 0.3333, 0.6667, 0.1739], ["C", 0.3333, 0.1667, 0.1739], ["C", 0.5, 0.5, 0.1739], ["C", 0.6667, 0.8333, 0.1739], ["C", 0.5, 1.0, 0.1739], ["C", 0.6667, 0.3333, 0.1739], ["C", 0.8333, 0.6667, 0.1739], ["C", 0.8333, 0.1667, 0.1739], ["Si", 1.0, 0.5, 0.2142], ["Si", 0.1667, 0.8333, 0.2142], ["Si", 0.0, 0.0, 0.2142], ["Si", 0.1667, 0.3333, 0.2142], ["Si", 0.3333, 0.6667, 0.2142], ["Si", 0.3333, 0.1667, 0.2142], ["Si", 0.5, 0.5, 0.2142], ["Si", 0.6667, 0.8333, 0.2142], ["Si", 0.5, 1.0, 0.2142], ["Si", 0.6667, 0.3333, 0.2142], ["Si", 0.8333, 0.6667, 0.2142], ["Si", 0.8333, 0.1667, 0.2142], ["C", 0.1667, 0.6667, 0.2276], ["C", 0.3333, 0.0, 0.2276], ["C", 0.1667, 0.1667, 0.2276], ["C", 0.3333, 0.5, 0.2276], ["C", 0.5, 0.8333, 0.2276], ["C", 0.5, 0.3333, 0.2276], ["C", 0.6667, 0.6667, 0.2276], ["C", 0.8333, 0.0, 0.2276], ["C", 0.6667, 0.1667, 0.2276], ["C", 0.8333, 0.5, 0.2276], ["C", 0.0, 0.8333, 0.2276], ["C", 0.0, 0.3333, 0.2276], ["H", 0.1667, 0.6667, 0.2504], ["H", 0.3333, 0.0, 0.2504], ["H", 0.1667, 0.1667, 0.2504], ["H", 0.3333, 0.5, 0.2504], ["H", 0.5, 0.8333, 0.2504], ["H", 0.5, 0.3333, 0.2504], ["H", 0.6667, 0.6667, 0.2504], ["H", 0.8333, 0.0, 0.2504], ["H", 0.6667, 0.1667, 0.2504], ["H", 0.8333, 0.5, 0.2504], ["H", 0.0, 0.8333, 0.2504], ["H", 0.0, 0.3333, 0.2504], ["O", 0.5069, 0.8275, 0.6617], ["O", 0.1015, 0.6414, 0.6892], ["Sm", 0.0301, 0.4164, 0.8465], ["Ta", 0.1441, 0.0361, 0.7476], ["O", 0.0925, 0.1696, 0.6709], ["Ta", 0.9509, 0.1099, 0.9425], ["O", 0.1302, 0.2993, 0.9653], ["O", 0.0633, 0.2306, 0.8549], ["O", 0.2054, 0.8799, 0.9103], ["O", 0.4885, 0.6866, 0.8506], ["O", 0.1227, 0.17, 0.7273], ["Ta", 0.7421, 0.1788, 0.7932], ["O", 0.5421, 0.3821, 0.7414], ["O", 0.0068, 0.5011, 0.6204], ["O", 0.8067, 0.0094, 0.6727], ["O", 0.0707, 0.2196, 0.9111], ["O", 0.6498, 0.8336, 0.6183], ["O", 0.4278, 0.5451, 0.7901], ["O", 0.5519, 0.3711, 0.8027], ["Ta", 0.1655, 0.23, 0.8193], ["O", 0.0207, 0.0253, 0.8247], ["O", 0.8312, 0.7045, 0.8402], ["O", 0.206, 0.6331, 0.9139], ["O", 0.7398, 0.7497, 0.7931], ["O", 0.8311, 0.1561, 0.9647], ["Sm", 0.0685, 0.3729, 0.6493], ["O", 0.3463, 0.6717, 0.6168], ["Ta", 0.4633, 0.2531, 0.7723], ["Ta", 0.975, 0.6892, 0.7049], ["Ta", 0.3421, 0.0015, 0.8868], ["O", 0.8633, 0.3137, 0.7659], ["O", 0.3481, 0.1879, 0.9646], ["O", 0.833, 0.674, 0.6166], ["Sm", 0.2892, 0.4891, 0.9387], ["O", 0.0225, 0.5247, 0.9632], ["O", 0.9679, 0.6134, 0.7476], ["O", 0.9364, 0.6661, 0.9146], ["Ta", 0.471, 0.6428, 0.6461], ["Ta", 0.2343, 0.7797, 0.8205], ["O", 0.772, 0.534, 0.7013], ["O", 0.18, 0.3296, 0.617], ["O", 0.7291, 0.715, 0.734], ["Ta", 0.3772, 0.6799, 0.8809], ["O", 0.8056, 0.9675, 0.9205], ["Sm", 0.5816, 0.5689, 0.8268], ["Sm", 0.7383, 0.6918, 0.9307], ["O", 0.3323, 0.9438, 0.8433], ["O", 0.5175, 0.3181, 0.6694], ["Ta", 0.087, 0.687, 0.9357], ["O", 0.1661, 0.8393, 0.6178], ["Ta", 0.9295, 0.836, 0.8122], ["O", 0.2075, 0.6568, 0.8518], ["O", 0.5104, 0.5241, 0.6192], ["O", 0.1003, 0.3468, 0.8047], ["Ta", 0.7561, 0.8784, 0.7596], ["Ta", 0.2229, 0.2691, 0.8837], ["Ta", 0.0197, 0.5058, 0.7691], ["O", 0.3293, 0.0031, 0.6652], ["Ta", 0.5984, 0.5466, 0.7152], ["O", 0.6335, 0.4639, 0.9155], ["Sm", 0.5582, 0.8982, 0.9362], ["O", 0.3546, 0.6872, 0.9649], ["O", 0.2583, 0.1939, 0.785], ["O", 0.3306, 0.3393, 0.8418], ["O", 0.4404, 0.5637, 0.7299], ["O", 0.765, 0.0192, 0.7893], ["O", 0.6657, 0.8165, 0.9658], ["O", 0.5598, 0.1437, 0.7818], ["O", 0.5838, 0.6054, 0.6762], ["O", 0.3555, 0.3323, 0.9138], ["O", 0.0985, 0.8263, 0.8039], ["Sm", 0.1077, 0.9873, 0.648], ["O", 0.6502, 0.3267, 0.9649], ["O", 0.6482, 0.3238, 0.6191], ["O", 0.4917, 0.675, 0.9111], ["O", 0.6383, 0.1364, 0.6631], ["O", 0.3382, 0.758, 0.7912], ["O", 0.0454, 0.5683, 0.8068], ["O", 0.502, 0.0088, 0.9661], ["O", 0.9576, 0.3031, 0.6955], ["O", 0.4782, 0.1519, 0.9102], ["O", 0.3355, 0.0767, 0.7487], ["O", 0.5584, 0.8193, 0.7552], ["O", 0.9707, 0.9367, 0.7709], ["Ta", 0.5098, 0.3096, 0.9377], ["Ta", 0.4846, 0.166, 0.6469], ["O", 0.3384, 0.1567, 0.6185], ["O", 0.5073, 0.0044, 0.6182], ["O", 0.1879, 0.5349, 0.7519], ["O", 0.241, 0.1045, 0.8749], ["Ta", 0.39, 0.6387, 0.7632], ["Sm", 0.261, 0.7696, 0.6524], ["Sm", 0.7256, 0.5236, 0.6497], ["O", 0.9833, 0.9997, 0.6152], ["O", 0.1608, 0.8276, 0.9655], ["O", 0.4972, 0.4857, 0.9627], ["O", 0.9508, 0.7719, 0.6723], ["Ta", 0.9601, 0.1383, 0.6994], ["O", 0.4427, 0.8844, 0.889], ["O", 0.8439, 0.6681, 0.9667], ["O", 0.9982, 0.9978, 0.9655], ["Ta", 0.6787, 0.0044, 0.6446], ["O", 0.8356, 0.0154, 0.7312], ["O", 0.2477, 0.4671, 0.8816], ["O", 0.8215, 0.1495, 0.6185], ["O", 0.801, 0.2654, 0.8276], ["O", 0.297, 0.5488, 0.6643], ["O", 0.0789, 0.881, 0.7223]]}, "definitions": "The barrier for holes is the channel's valence edge less the insulator's, and that for electrons is the insulator's conduction edge less the channel's. By our own rule, the glass's valence edge passes over one filled level for every 20 anions, which in oxides usually puts it 0.2 to 0.7 eV under the highest, and with nitrogen can put it further. Its conduction edge passes over up to as many empty levels that are spread over fewer than ten atoms.", "run_times": ["r²SCAN and HSE06 on the channel's crystal in our DFT code (8 atoms): 8 s on 16 vCPUs (Intel Xeon).", "melt, quench and vibrations of the glass with PET-MAD, 6 runs (96 atoms): 1,750 to 2,171 s each on 4 vCPUs (AMD EPYC).", "r²SCAN relaxation of the glass in our DFT code, 6 runs (96 atoms): 201 to 700 s each on 16 vCPUs (AMD EPYC, Intel Xeon).", "levels of the glass in our DFT code, once with HSE06 and twice with dielectric-dependent PBE0, 6 runs (96 atoms): 224 to 387 s each on 16 vCPUs (AMD EPYC).", "melt and quench of the insulator on the channel with PET-MAD, 10 runs (276 atoms): 1,182 to 1,831 s each on 16 vCPUs (AMD EPYC).", "r²SCAN relaxation of the stack in our DFT code, 10 runs (372 atoms): 240 to 470 s each on 16 vCPUs (AMD EPYC, Intel Xeon)."]}